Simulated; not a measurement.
{"formula": "Na2In2IrO6", "space_group": "C2/m", "property": "Bader charges", "method": {"name": "r²SCAN, with Bader's analysis of the density", "program": "our DFT code", "known_error": "In our tests on over 100 crystals, our DFT code's and VASP's mean charges of an element differed by 0.01 e in the median, and by about 0.3 e at most, in perchlorates, where our DFT code's match a calculation with all the electrons."}, "notes": ["A Bader charge is not an oxidation state: in a salt it's usually smaller, and in an alloy it also counts how the atoms share the space.", "Our own script averages the atoms' charges, and gives any maximum of the density on a bond between two like atoms of a non-metal or metalloid to those atoms.", "The values leave out spin–orbit coupling.", "The remaining notes are on the crystal's structure and ground state.", "The ground state's two gaps alone don't show whether spin–orbit coupling has inverted the bands.", "The magnetic orders were compared without spin–orbit coupling, which is strong on Ir, and can change which is lowest.", "r²SCAN can choose the wrong magnetic order, or give one to a crystal that really has none."], "caution": "The crystal's structure or ground state is in some doubt; see the notes after the results.", "structure": {"cell": {"a": 5.622, "b": 9.478, "c": 5.701, "beta": 108.08}, "sites": [["Na", "4g", 0, 0.1612, 0], ["In", "4h", 0, 0.3376, 0.5], ["Ir", "2c", 0, 0, 0.5], ["O", "4i", 0.2451, 0, 0.2986], ["O", "8j", 0.2158, 0.1572, 0.6961]], "relaxed_in": "r²SCAN", "starting_structure": "a calculated one from the Alexandria database"}, "values": {"mean_charges_e": {"Na": 0.88, "In": 1.87, "Ir": 1.71, "O": -1.2}, "mean_basin_volumes_Å3": {"Na": 8.5, "In": 12.3, "Ir": 12.7, "O": 14.9}}, "ground_state": {"method": "r²SCAN", "program": "our DFT code", "energy_above_hull_meV_per_atom": 74, "magnetic_order": "ferromagnetic", "kind_of_order_is_decided_in_this_method": false}, "notes_on_the_results": {"notes": ["The remaining notes are on the crystal's structure and ground state.", "The magnetic order is undecided, since the lowest states are too close to rank with confidence.", "Without a U, the gap in r²SCAN of a compound with moments on an open d shell can be several times too narrow."]}, "run_times": {"this_property": ["Our DFT code, r²SCAN single point with Bader charges (11 atoms, 648 k-points, spin-polarised): 48 s on 16 vCPUs (Intel Xeon)."]}}